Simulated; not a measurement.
{"formula": "Cu2O", "space_group": "Fd-3m", "property": "elastic stiffness", "method": {"name": "r²SCAN, from the stresses under strains of about 1% with the atoms relaxed, at 0 K", "program": "dft", "known_error": "In our tests of r²SCAN on semiconductors and insulators without moments, the bulk modulus was typically 6% from the measured one (167 crystals), and the shear modulus 4%, mostly too high (57)."}, "notes": ["The constants are the independent ones, in Voigt's notation.", "The remaining notes are on the crystal's structure and ground state.", "r²SCAN binds monovalent Cu in oxides too weakly against divalent Cu and the metal, by about 0.1 eV for each Cu atom in our test against measurement. So it makes Cu₂O unstable against CuO and Cu, though the real one is stable.", "r²SCAN puts Cu's and Ag's filled d levels too high, so such a compound's gap is typically 0.8 to 1.5 eV too narrow, and can close."], "caution": "Some of these results are doubtful; see the notes after them.", "structure": {"origin_choice": 2, "cell": {"a": 8.374}, "sites": [["Cu", "16c", 0, 0, 0], ["O", "8a", 0.125, 0.125, 0.125]], "relaxed_in": "r²SCAN", "starting_structure": "a calculated one from the Open Quantum Materials Database"}, "values": {"bulk_modulus_GPa": null, "shear_modulus_GPa": null, "young_modulus_GPa": null, "poisson_ratio": null, "elastically_stable": false, "elastic_constants_GPa": {"C11": 57.9, "C12": 58.9, "C44": -1.5}, "density_g_per_cm3": 3.24}, "measured": ["Measured on Cu2O (cubic, Pn-3m): density 6 g/cm³ (298 K).", "Measured on Cu2O (Cu2O type, Pn-3m): density 6.1 g/cm³ (293 K, X-ray density).", "Measured on Cu2O (phase not stated): density 6 g/cm³ (cubic crystals)."], "ground_state": {"method": "r²SCAN", "program": "dft", "energy_above_hull_meV_per_atom": 241, "magnetic_order": "none"}, "notes_on_the_results": {"notes": ["The crystal is mechanically unstable, and has no moduli: the strain ε₆ lowers its energy. That strain's stiffness is so near zero that a small error could reverse this.", "The remaining notes are on the crystal's structure and ground state.", "Another structure of this formula, a measured one (COD 9007497) in space group Pn-3m, lies 215 meV per atom below the crystal."]}, "run_times": {"this_property": ["r²SCAN relaxation in a fixed cell for the elastic constants, 3 runs (6 atoms, 5×5×5 k-mesh): from 6 s (1 step) to 14 s (3 steps) on 4 vCPUs, summing to 34 s."]}}